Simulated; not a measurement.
{"formula": "Na2Cd2Se2S", "space_group": "C2/m", "property": "refractive index and optical absorption", "method": {"name": "r²SCAN+rVV10 by independent particles, moved to HSE06's gap, without excitons, local fields, phonons or spin–orbit coupling", "program": "dft", "known_error": "In our tests on 54 crystals with direct gaps over 1.2 eV, it missed the refractive index measured below the gap by 3% on average, while Abbe numbers were about a quarter too high, and absorption near the edge was often only half the measured."}, "notes": ["The onsets share the error of HSE06's gap. In our tests on 150 semiconductors to which it gave 1 to 4 eV, HSE06 missed the measured gap by 0.3 eV on average, and was up to about 1 eV too narrow in ionic ones.", "The remaining notes are on the crystal's structure and ground state.", "The gap in r²SCAN+rVV10 is typically 20 to 30% too narrow, by our tests."], "caution": "Some of these results are doubtful; see the notes after them.", "values": {"refractive_index_at_long_wavelengths": 2.24, "electronic_permittivity": 5.04, "refractive_index_at_589_nm": 2.45, "refractive_index_at_589_nm_by_polarisation": {"at 22° from a": 2.41, "along b": 2.43, "at 47° from c": 2.51}, "birefringence_at_long_wavelengths": 0.111, "birefringence_at_589_nm": 0.101, "abbe_number": null, "onset_of_direct_absorption_at_1_per_μm_eV": 2.28, "onset_above_band_gap_eV": 0.08, "onset_of_direct_absorption_at_10_per_μm_eV": 3.25, "direct_absorption_at_589_nm_per_μm": 0, "efficiency_of_an_ideal_solar_cell_0.5_μm_thick_by_direct_absorption_percent": 16.3}, "structure": {"cell": {"a": 13.707, "b": 4.171, "c": 7.098, "beta": 115.62}, "sites": [["Na", "4i", 0.4071, 0, 0.1375], ["Cd", "4i", 0.1813, 0, 0.3039], ["Se", "4i", 0.1947, 0, 0.6941], ["S", "2a", 0, 0, 0]], "relaxed_in": "r²SCAN+rVV10", "starting_structure": "a calculated one from the Alexandria database"}, "ground_state": {"method": "r²SCAN+rVV10", "program": "dft", "energy_above_hull_meV_per_atom": 51, "magnetic_order": "none"}, "notes_on_the_results": {"notes": ["Every transition is moved up by 0.50 eV, which makes the least direct gap 2.20 eV, as in HSE06. That is also its band gap.", "The transition across r²SCAN+rVV10's least direct gap, at Γ, is allowed: its Kane energy 2|p|²/m is 2.14 eV, as a mean over polarisations. Another strong transition lies only 0.08 eV higher, and isn't counted.", "Some polarisation reaches 1 per μm at 2.22 eV, and at 2.51 eV all of them do, a spread of 0.29 eV. The first polarisation lies at 29° from c and the last at 54° from a, 89° apart.", "Up to 9 eV, the mean ε₂, smoothed by 0.1 eV, has peaks of 5.5 at 4.5 eV, 7.1 at 5.6 eV and 6.5 at 6.9 eV.", "The mean index rises by 0.2011 from 656 to 486 nm, for an Abbe number of 7.2, which doesn't count, since the crystal absorbs at or near those wavelengths.", "Sunlight (AM1.5G) offers 10.7 mA/cm² above the band gap of 2.20 eV, of which a film 500 nm thick on a mirror, with no reflection at its front, absorbs 9.3. With only the radiative loss of a perfect absorber with that gap, a film's efficiency would be 16.3%.", "Spin–orbit coupling, which is left out, narrows the band gap by 0.06 eV, and may move the onsets by as much."]}, "run_times": {"this_property": ["HSE06 single point with band energies (7 atoms, 72 k-points, bands at 3 k-points): 19 s on 16 vCPUs (Intel Xeon).", "r²SCAN+rVV10 single point with independent-particle optics (7 atoms, 96 k-points, 48-point k-mesh for the optics, 82 bands, k·p interpolation between the k-points): 46 s on 4 vCPUs (Intel Xeon).", "r²SCAN+rVV10 single point with independent-particle optics (7 atoms, 96 k-points, 1 k-point for the optics, 14 empty bands): 12 s on 4 vCPUs (AMD EPYC).", "Together these used 8.9 vCPU-minutes."]}}